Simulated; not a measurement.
{"formula": "BaCu2(AsO4)2", "space_group": "P-1", "property": "band gap", "method": {"name": "HSE06, without phonons or spin–orbit coupling", "program": "dft", "known_error": "In our tests on nine magnetic oxides of copper, HSE06's gap was always wider than the measured one, by 1.4 eV on average."}, "notes": ["Whether the gap is direct is judged in the zone of the magnetic cell, which is twice as large as the crystal's primitive cell and folds its bands.", "Excitations within a partly filled d shell can absorb light far below this gap.", "The remaining notes are on the crystal's structure and ground state.", "r²SCAN can choose the wrong magnetic order, or give one to a crystal that really has none."], "caution": "The crystal's structure or ground state is in some doubt; see the notes after the results.", "structure": {"cell": {"a": 5.591, "b": 6.243, "c": 6.158, "alpha": 71.81, "beta": 88.14, "gamma": 70.81}, "sites": [["Ba", "1a", 0, 0, 0], ["Cu", "2i", 0.2259, 0.3322, 0.3179], ["As", "2i", 0.3252, 0.4206, 0.7797], ["O", "2i", 0.114, 0.7003, 0.7262], ["O", "2i", 0.2213, 0.2694, 0.638], ["O", "2i", 0.3301, 0.2432, 0.0549], ["O", "2i", 0.3737, 0.5867, 0.2657]], "relaxed_in": "r²SCAN", "starting_structure": "a calculated one from the Open Quantum Materials Database"}, "values": {"band_gap_eV": 4.08, "gap_type": "direct", "least_direct_gap_eV": 4.08, "sizes_of_the_largest_moments_within_atomic_spheres_μB": {"Cu": 0.75}}, "ground_state": {"method": "r²SCAN", "program": "dft", "energy_above_hull_meV_per_atom": 33, "band_gap_eV": 1.77, "magnetic_order": "antiferromagnetic"}, "notes_on_the_results": {"notes": ["The remaining notes are on the crystal's structure and ground state.", "The crystal's relaxation moved far from the starting structure.", "Another structure of this formula, a measured one (COD 2002702) in space group P2_1/c, lies 22 meV per atom below the crystal."]}, "run_times": {"this_property": ["HSE06 single point with band energies (26 atoms, 24 k-points, bands at 7 k-points, spin-polarised): 94 s on 16 vCPUs (AMD EPYC)."]}}